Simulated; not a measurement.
{"formula": "CaZn17Al", "space_group": "R3m", "property": "electric field gradients and quadrupole couplings", "method": {"name": "r²SCAN", "program": "dft", "known_error": "In our tests on 74 crystals, 83 quadrupole couplings of various elements lay typically 10% from the measured ones, and within 25% four times in five, though small ones can be far off."}, "notes": ["The gradients are for atoms at rest. Vzz is the tensor's principal value of largest size. A coupling is the size of eQVzz/h, for the isotope's tabulated quadrupole moment Q (Stone, IAEA, INDC(NDS)-0833, 2021). A site's number counts its element's sites in the structure's order."], "caution": "Some of these results are doubtful; see the notes after them.", "values": {"sites": {"Ca": {"Vzz_1e21_V_per_m2": 0.66, "asymmetry": 0.0, "isotope": "43Ca", "quadrupole_coupling_size_MHz": 0.656, "highest_NQR_line_MHz": 0.141}, "Zn1": {"Vzz_1e21_V_per_m2": -1.94, "asymmetry": 0.0, "isotope": "67Zn", "quadrupole_coupling_size_MHz": 5.74, "highest_NQR_line_MHz": 1.72}, "Zn2": {"Vzz_1e21_V_per_m2": -0.44, "asymmetry": 0.0, "isotope": "67Zn", "quadrupole_coupling_size_MHz": 1.28, "highest_NQR_line_MHz": 0.385}, "Zn3": {"Vzz_1e21_V_per_m2": 0.67, "asymmetry": 0.99, "isotope": "67Zn", "quadrupole_coupling_size_MHz": 1.97, "highest_NQR_line_MHz": 0.522}, "Zn4": {"Vzz_1e21_V_per_m2": 2.21, "asymmetry": 0.29, "isotope": "67Zn", "quadrupole_coupling_size_MHz": 6.52, "highest_NQR_line_MHz": 1.93}, "Zn5": {"Vzz_1e21_V_per_m2": 2.46, "asymmetry": 0.38, "isotope": "67Zn", "quadrupole_coupling_size_MHz": 7.25, "highest_NQR_line_MHz": 2.12}, "Zn6": {"Vzz_1e21_V_per_m2": 3.39, "asymmetry": 0.41, "isotope": "67Zn", "quadrupole_coupling_size_MHz": 10.0, "highest_NQR_line_MHz": 2.91}, "Al": {"Vzz_1e21_V_per_m2": 0.61, "asymmetry": 0.0, "Vzz_axis": "along c", "isotope": "27Al", "quadrupole_coupling_size_MHz": 2.18, "highest_NQR_line_MHz": 0.653}}}, "structure": {"cell": {"a": 8.768, "c": 13.33}, "sites": [["Ca", "3a", 0, 0, 0.0007], ["Zn", "3a", 0, 0, 0.2398], ["Zn", "3a", 0, 0, 0.4349], ["Zn", "9b", 0.1638, 0.8362, 0.1605], ["Zn", "9b", 0.1656, 0.8344, 0.8322], ["Zn", "9b", 0.1665, 0.8335, 0.5146], ["Zn", "18c", 0.016, 0.3253, 0.3349], ["Al", "3a", 0, 0, 0.751]], "relaxed_in": "r²SCAN", "starting_structure": "a calculated one from the Alexandria database"}, "ground_state": {"method": "r²SCAN", "program": "dft", "energy_above_hull_meV_per_atom": 83, "magnetic_order": "none"}, "notes_on_the_results": {"notes": ["At Al, a coarser mesh of k-points changes the gradient by 7%.", "By Löwdin's projections, Al's p orbital along the axis of Vzz holds 1.00 electrons, and the two across it 1.09 each on average. These counts move charge from anions to cations, so they compare only between sites with like neighbours, and to about 0.03 electron. In our tests an imbalance of under 0.2 electron followed the gradient poorly.", "At Ca, Zn1, Zn2, Zn3, Zn4, Zn5 and Zn6, a coarser mesh of k-points may change the gradient by up to a quarter, or by 0.04 × 10²¹ V/m² where it is small.", "Where the asymmetry is near 1, Vzz's sign and axis say little."]}, "run_times": {"this_property": ["r²SCAN single point with electric field gradients, 2 runs (19 atoms): 20 s (400 k-points) and 66 s (704 k-points) on 16 vCPUs.", "r²SCAN single point (19 atoms, 400 k-points): 52 s on 16 vCPUs (Intel Xeon).", "Together these used 37 vCPU-minutes."]}}